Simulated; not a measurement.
{"formula": "Yb2Zr4O11", "space_group": "Cm", "property": "Bader charges", "method": {"name": "r²SCAN, with Bader's analysis of the density", "program": "our DFT code", "known_error": "In our tests on over 100 crystals, our DFT code's and VASP's mean charges of an element differed by 0.01 e in the median, and by about 0.3 e at most, in perchlorates, where our DFT code's match a calculation with all the electrons."}, "notes": ["A Bader charge is not an oxidation state: in a salt it's usually smaller, and in an alloy it also counts how the atoms share the space.", "Our own script averages the atoms' charges, and gives any maximum of the density on a bond between two like atoms of a non-metal or metalloid to those atoms.", "The values leave out spin–orbit coupling.", "The remaining notes are on the crystal's structure and ground state.", "r²SCAN binds trivalent Yb too weakly, by about 0.6 eV for each Yb atom beyond its usual error, and divalent YbCl₂ by 0.4, in our tests against measurement. It also puts Yb's filled 4f levels too high, which narrows the gap of a compound of divalent Yb or closes it.", "Beside the open 4f shell of trivalent Ce, Eu or Yb, the gap in r²SCAN usually opens at the 4f levels, and was 4 to 8 times too narrow in our tests on five oxides.", "With spin–orbit coupling a gap in r²SCAN is usually too narrow, so it needn't be nearer the real one than the gap without.", "r²SCAN can choose the wrong magnetic order, or give one to a crystal that really has none."], "caution": "The crystal's structure or ground state is in some doubt; see the notes after the results.", "values": {"mean_charges_e": {"Yb": 2.17, "Zr": 2.68, "O": -1.37}, "mean_basin_volumes_Å3": {"Yb": 12.0, "Zr": 9.9, "O": 12.8}}, "structure": {"cell": {"a": 6.331, "b": 10.894, "c": 6.29, "beta": 109.34}, "sites": [["Yb", "4b", 0, 0.163, 0], ["Zr", "2a", 0.0355, 0, 0.5031], ["Zr", "2a", 0.5006, 0, 0.9696], ["Zr", "4b", 0.4874, 0.1871, 0.4994], ["O", "2a", 0.1377, 0, 0.8552], ["O", "2a", 0.4079, 0, 0.6046], ["O", "2a", 0.8455, 0, 0.1423], ["O", "4b", 0.1193, 0.3198, 0.8568], ["O", "4b", 0.1341, 0.1635, 0.3832], ["O", "4b", 0.3393, 0.3547, 0.5729], ["O", "4b", 0.4196, 0.1412, 0.16]], "relaxed_in": "r²SCAN", "starting_structure": "a guess, made by putting other elements into another crystal's structure, and relaxing or resizing it with learned potentials"}, "ground_state": {"method": "r²SCAN", "program": "our DFT code", "energy_above_hull_meV_per_atom": 0, "magnetic_order": "antiferromagnetic", "kind_of_order_is_decided_in_this_method": false}, "notes_on_the_results": {"notes": ["The remaining notes are on the crystal's structure and ground state.", "The magnetic order is undecided, since the lowest states are too close to rank with confidence.", "The gap depends on the order: in r²SCAN and on the same k-points, another state, with a net moment of 2.0 μB per formula unit, has a gap that is 0.15 eV narrower.", "The ground state's band edges weren't searched for again with spin–orbit coupling, so its gap with that may be too wide."]}, "run_times": {"this_property": ["Our DFT code, r²SCAN single point with Bader charges (34 atoms, 96 k-points, spin-polarised): 4.2 min on 16 vCPUs (Intel Xeon)."]}}